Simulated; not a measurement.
{"formula": "SrCaCu2F8", "space_group": "I-4", "property": "infrared spectrum", "method": {"name": "r²SCAN, from the harmonic vibrations at Γ and the Born charges, with those charges from Berry phases, and with the electronic permittivity in HSE06", "program": "dft", "known_error": "In our tests of r²SCAN on 200 measured infrared and Raman lines of 41 crystals, half of the frequencies were within 1.6% and nine in ten within 7%, soft ones worst, but no intensity was compared with a measurement; none of those tests was on a magnet."}, "notes": ["In our tests HSE06's electronic permittivity was 5% below the measured one in MnO, and 7 to 25% below PBEsol+U's in four oxides.", "By symmetry, the optical modes are 6A, seen in Raman spectra alone; and 9B + 9E, seen in both Raman and infrared spectra.", "Only a few kinds of bond are examined in naming a mode's motion, so it may also stretch others.", "The lines are at their harmonic, transverse frequencies. Stability away from Γ wasn't calculated. Intensities are areas, averaged over directions and for a mole of the formula as it's written. A relative one has the largest as 100, and is null where symmetry forbids the line. Brackets give the direction of the field that is absorbed. Only the main shares of the kinetic energy are given.", "The remaining notes are on the crystal's structure and ground state.", "r²SCAN can choose the wrong magnetic order, or give one to a crystal that really has none."], "caution": "The crystal's structure or ground state is in some doubt; see the notes after the results.", "structure": {"cell": {"a": 5.539, "c": 10.559}, "sites": [["Sr", "2a", 0, 0, 0], ["Ca", "2c", 0, 0.5, 0.25], ["Cu", "2b", 0, 0, 0.5], ["Cu", "2d", 0, 0.5, 0.75], ["F", "8g", 0.1286, 0.2946, 0.4405], ["F", "8g", 0.1558, 0.7864, 0.8034]], "relaxed_in": "r²SCAN", "starting_structure": "a calculated one from the Alexandria database"}, "values": {"infrared_active_lines": 18, "strongest_line_cm-1": 438, "its_intensity_km_per_mol": 1347, "total_intensity_km_per_mol": 2808, "highest_polar_longitudinal_frequency_cm-1": 555, "lines": [{"frequency_cm-1": 71, "symmetry": "B (∥ c)", "relative_intensity": 3, "raman_active": true, "kinetic_energy": "Cu 80%"}, {"frequency_cm-1": 83, "symmetry": "E (⊥ c)", "relative_intensity": 0, "raman_active": true, "kinetic_energy": "F 66%, Cu 31%", "motion": "shifts CuF₄ groups"}, {"frequency_cm-1": 103, "symmetry": "B (∥ c)", "relative_intensity": 9, "raman_active": true, "kinetic_energy": "Cu 68%, F 28%", "motion": "bends CuF₄ groups"}, {"frequency_cm-1": 117, "symmetry": "A", "relative_intensity": null, "raman_active": true, "kinetic_energy": "F 100%", "motion": "bends CuF₄ groups"}, {"frequency_cm-1": 136, "symmetry": "E (⊥ c)", "relative_intensity": 8, "raman_active": true, "kinetic_energy": "F 51%, Sr 36%"}, {"frequency_cm-1": 167, "symmetry": "B (∥ c)", "relative_intensity": 21, "raman_active": true, "kinetic_energy": "Sr 57%, F 34%"}, {"frequency_cm-1": 171, "symmetry": "E (⊥ c)", "relative_intensity": 6, "raman_active": true, "kinetic_energy": "F 65%"}, {"frequency_cm-1": 189, "symmetry": "A", "relative_intensity": null, "raman_active": true, "kinetic_energy": "F 100%", "motion": "turns CuF₄ groups"}, {"frequency_cm-1": 195, "symmetry": "E (⊥ c)", "relative_intensity": 7, "raman_active": true, "kinetic_energy": "F 52%, Cu 26%, Sr 16%"}, {"frequency_cm-1": 221, "symmetry": "B (∥ c)", "relative_intensity": 8, "raman_active": true, "kinetic_energy": "Ca 77%"}, {"frequency_cm-1": 225, "symmetry": "A", "relative_intensity": null, "raman_active": true, "kinetic_energy": "F 100%", "motion": "turns CuF₄ groups"}, {"frequency_cm-1": 234, "symmetry": "E (⊥ c)", "relative_intensity": 5, "raman_active": true, "kinetic_energy": "F 52%, Ca 33%"}, {"frequency_cm-1": 237, "symmetry": "B (∥ c)", "relative_intensity": 0, "raman_active": true, "kinetic_energy": "F 97%", "motion": "bends CuF₄ groups"}, {"frequency_cm-1": 269, "symmetry": "E (⊥ c)", "relative_intensity": 15, "raman_active": true, "kinetic_energy": "F 76%"}, {"frequency_cm-1": 281, "symmetry": "E (⊥ c)", "relative_intensity": 12, "raman_active": true, "kinetic_energy": "F 60%, Ca 32%"}, {"frequency_cm-1": 292, "symmetry": "B (∥ c)", "relative_intensity": 11, "raman_active": true, "kinetic_energy": "F 94%", "motion": "bends CuF₄ groups"}, {"frequency_cm-1": 302, "symmetry": "B (∥ c)", "relative_intensity": 0, "raman_active": true, "kinetic_energy": "F 96%", "motion": "bends CuF₄ groups"}, {"frequency_cm-1": 314, "symmetry": "A", "relative_intensity": null, "raman_active": true, "kinetic_energy": "F 100%", "motion": "bends CuF₄ groups"}, {"frequency_cm-1": 383, "symmetry": "B (∥ c)", "relative_intensity": 2, "raman_active": true, "kinetic_energy": "F 98%", "motion": "stretches Cu–F antisymmetrically"}, {"frequency_cm-1": 411, "symmetry": "B (∥ c)", "relative_intensity": 0, "raman_active": true, "kinetic_energy": "F 98%", "motion": "stretches Cu–F antisymmetrically"}, {"frequency_cm-1": 438, "symmetry": "E (⊥ c)", "relative_intensity": 100, "raman_active": true, "kinetic_energy": "F 67%, Cu 32%", "motion": "stretches Cu–F antisymmetrically"}, {"frequency_cm-1": 457, "symmetry": "E (⊥ c)", "relative_intensity": 1, "raman_active": true, "kinetic_energy": "F 73%, Cu 27%", "motion": "stretches Cu–F antisymmetrically"}, {"frequency_cm-1": 484, "symmetry": "A", "relative_intensity": null, "raman_active": true, "kinetic_energy": "F 100%", "motion": "stretches Cu–F symmetrically"}, {"frequency_cm-1": 506, "symmetry": "A", "relative_intensity": null, "raman_active": true, "kinetic_energy": "F 100%", "motion": "stretches Cu–F symmetrically"}]}, "ground_state": {"method": "r²SCAN", "program": "dft", "energy_above_hull_meV_per_atom": 80, "magnetic_order": "ferrimagnetic"}, "notes_on_the_results": {"notes": ["The Born charges, as means over directions and each element's atoms, are 2.53 for Sr, 2.52 for Ca, 1.99 for Cu and −1.13 for F. A line's dipole needn't follow from the mean Born charges, since their principal values run from 1.44 to 2.24 for Cu and from −1.66 to −0.72 for F.", "The remaining notes are on the crystal's structure and ground state.", "Its opposed Cu moments are equal, as in an antiferromagnet, and it counts as ferrimagnetic only because no symmetry relates their sites.", "Without a U, the gap in r²SCAN of a compound with moments on an open d shell can be several times too narrow."]}, "run_times": {"this_property": ["r²SCAN finite-difference Γ-point phonons with their ground state (12 atoms, 5×5×5 k-mesh, spin-polarised): 1.7 min on 16 vCPUs (AMD EPYC).", "r²SCAN single point with Berry-phase polarisation (12 atoms, 6×6×6 k-mesh, spin-polarised): 14 s on 4 vCPUs (AMD EPYC).", "r²SCAN single point with Berry-phase polarisation, 20 runs (12 atoms, 6×6×6 k-mesh, spin-polarised): 9 to 47 s each on 16 vCPUs, summing to 5.9 min.", "HSE06 single point (12 atoms, 32 k-points, spin-polarised): 16 s on 16 vCPUs (AMD EPYC).", "HSE06 DFPT permittivity and Born charges with their ground state (12 atoms, 32 k-points, further k-points of its own for the field's response, spin-polarised): 1.7 min on 16 vCPUs (AMD EPYC).", "Together these used 2.6 vCPU-hours."]}}